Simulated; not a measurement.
{"formula": "La2TeS2", "space_group": "P-3m1", "property": "Seebeck coefficient against doping and temperature", "of": {"carriers": "holes"}, "method": {"name": "Boltzmann equation at a constant relaxation time, on r²SCAN's bands with spin–orbit coupling and without rVV10", "program": "The DFT code and BoltzTraP2 26.3.1", "known_error": "In our only tests with gaps over 1 eV in r²SCAN, on three oxides and TiCoSb, whose gaps reach 2.2 eV, it fell short of all 14 measured coefficients, typically by a third."}, "notes": ["BoltzTraP2 interpolated the bands from 106 k-points that symmetry leaves distinct, and misses further points near the edges by about 2 meV.", "Each mass is that of one parabolic band with as many holes and the same conductivity or Seebeck coefficient.", "The values without an axis are for grains of all orientations side by side.", "While one sign of carrier conducts, the coefficient depends on how the relaxation time changes with energy, and not on its length. The second set of values has scattering in proportion to the density of states, which in doped crystals missed measurements by more, nearly always falling short, and sometimes had the wrong sign.", "Doping only moves the Fermi level in the static crystal's bands, which is crude at 10²¹ per cm³. Phonon drag and polarons are left out, and whether the crystal can be so doped or so heated isn't calculated.", "The remaining notes are on the crystal's structure and ground state.", "The gap in r²SCAN+rVV10 is typically 20 to 30% too narrow, by our tests."], "caution": "Some of these results are doubtful; see the notes after them.", "values": {"net_doping_per_cm3": [1e+18, 1e+19, 1e+20, 1e+21], "seebeck_coefficient_microvolt_per_K": {"300 K": [460, 272, 135, 68], "600 K": [622, 426, 248, 118], "900 K": [708, 511, 320, 157]}, "seebeck_coefficient_with_scattering_by_density_of_states_microvolt_per_K": {"300 K": [368, 178, 33, 45], "600 K": [495, 299, 123, 63], "900 K": [582, 385, 199, 84]}, "seebeck_coefficient_by_axis_microvolt_per_K": {"a": {"300 K": [476, 288, 153, 72], "600 K": [642, 446, 264, 118], "900 K": [717, 520, 327, 153]}, "c": {"300 K": [433, 242, 89, 43], "600 K": [563, 367, 190, 116], "900 K": [673, 476, 291, 179]}}, "conductivity_over_relaxation_time_1e18_per_ohm_m_s": {"300 K": [0.035, 0.34, 2.7, 16], "600 K": [0.023, 0.23, 2.1, 16], "900 K": [0.019, 0.18, 1.8, 15]}, "conductivity_over_relaxation_time_by_axis_1e18_per_ohm_m_s": {"a": {"300 K": [0.033, 0.33, 2.9, 21], "600 K": [0.026, 0.26, 2.4, 20], "900 K": [0.022, 0.22, 2.2, 19]}, "c": {"300 K": [0.038, 0.36, 2.3, 5.4], "600 K": [0.017, 0.17, 1.4, 6.2], "900 K": [0.011, 0.11, 1.0, 7.0]}}, "fermi_level_below_the_valence_band_top_eV": {"300 K": [-0.07, -0.01, 0.08, 0.21], "600 K": [-0.22, -0.1, 0.02, 0.2], "900 K": [-0.41, -0.23, -0.05, 0.18]}, "conductivity_mass_in_electron_masses": {"300 K": [0.8, 0.84, 1.1, 1.8], "600 K": [1.2, 1.2, 1.4, 1.8], "900 K": [1.5, 1.5, 1.6, 1.8]}, "seebeck_mass_in_electron_masses": {"300 K": [0.77, 0.81, 1.1, 2.3], "600 K": [1.4, 1.4, 1.6, 2.2], "900 K": [1.8, 1.8, 1.8, 2.2]}, "highest_power_factor_over_relaxation_time_1e10_W_per_m_K2_s": {"300 K": 7.3, "600 K": 22, "900 K": 38}, "doping_at_that_power_factor_per_cm3": {"300 K": 1e+21, "600 K": 1e+21, "900 K": 1e+21}, "seebeck_coefficient_at_that_power_factor_microvolt_per_K": {"300 K": 70, "600 K": 118, "900 K": 157}, "with_a_coefficient_of_at_least_100_microvolt_per_K": {"highest_power_factor_over_relaxation_time_1e10_W_per_m_K2_s": {"300 K": 6.2}, "doping_at_that_power_factor_per_cm3": {"300 K": 3e+20}, "seebeck_coefficient_at_that_power_factor_microvolt_per_K": {"300 K": 100}}, "gap_of_these_bands_eV": 2.08}, "structure": {"cell": {"a": 4.72, "c": 7.802}, "sites": [["La", "2d", "1/3", "2/3", 0.2658], ["Te", "1a", 0, 0, 0], ["S", "2d", "1/3", "2/3", 0.6365]], "relaxed_in": "r²SCAN+rVV10", "starting_structure": "a guess, made by putting other elements into another crystal's structure, and relaxing or resizing it with learned potentials"}, "ground_state": {"method": "r²SCAN+rVV10", "program": "dft", "energy_above_hull_meV_per_atom": 0, "magnetic_order": "none"}, "notes_on_the_results": {"notes": ["The bands have a gap of 2.08 eV, against a gap of 2.16 eV without spin–orbit coupling. r²SCAN puts empty f bands too low and filled ones too high, so these results would be unreliable if the narrow f bands of La lay near a band edge, which this calculation doesn't tell.", "Within 0.3 eV of their top, the valence bands have maxima at Γ (one valley) and at Γ (one valley, 0.20 eV lower).", "The highest power factor is sought among the dopings of 10¹⁷ to 10²¹ per cm³ that give the coefficient the carriers' own sign, and leave the Fermi level within 0.5 eV of the gap. At 600 and 900 K it is still rising at one of those limits. At 300 K its coefficient is under 100 μV/K in size, so the carriers' own conduction of heat would leave a poor thermoelectric."]}, "run_times": {"this_property": ["r²SCAN single point, 2 runs (5 atoms): 5 s (75 k-points) and 9 s (288 k-points) on 4 vCPUs (AMD EPYC).", "r²SCAN single point with band energies, 2 runs (5 atoms, 75 k-points): 6 s (bands at 7 k-points) and 8 s (bands at 69 k-points) on 4 vCPUs (AMD EPYC).", "r²SCAN+SOC single point with band energies, 2 runs (5 atoms, 75 k-points): 8 s (bands at 7 k-points) and 15 s (bands at 38 k-points) on 4 vCPUs (AMD EPYC).", "r²SCAN+SOC single point with band energies (5 atoms, 75 k-points, bands at 101 k-points): 12 s on 16 vCPUs (AMD EPYC).", "BoltzTraP2, band interpolation and Boltzmann transport (5 atoms, 11 bands, 106 irreducible k-points): 6 s on 4 vCPUs (Intel Xeon).", "BoltzTraP2, band interpolation and search for valleys (5 atoms, 11 bands, 106 irreducible k-points): 2 s on 4 vCPUs (Intel Xeon).", "Together these used 7.1 vCPU-minutes."]}}